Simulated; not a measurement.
{"material": "amorphous Hf₀.₇Be₀.₃O₁.₇ on 4H-SiC", "family": "amorphous insulators on GaN and silicon carbide", "design": {"channel": "4H-SiC", "host": "Hf", "guest": "Be", "share": 0.3, "nitrogen": 0}, "what": "one cell of amorphous Hf₀.₇Be₀.₃O₁.₇", "formula": "Be12Hf28O68", "method": "Quenched from the melt with the learned potential PET-MAD, which also gave the vibrations, and relaxed with its cell in r²SCAN (our DFT code). The gap with vibrations is from one snapshot, so its difference from the gap at rest is noisy. A gap is at Γ. It passes over one filled level for every 20 anions, and up to as many empty ones that are spread over fewer than ten atoms. The optical permittivity is from r²SCAN in VASP.", "check_against_measurements": {"summary": "Barriers for holes were compared with 18 photoemission values from three groups, mostly of simple oxides on GaN. A change of insulator within one group's values was 0.63 eV off, against 1.03 eV for predicting no change, but among the metal oxides alone it was hardly better than predicting no change. Barriers for electrons failed the same check (1.6 eV off, no better than no change), and oxynitrides, the interface's own dipole and the other properties are unchecked.", "properties": {"barrier for holes": {"bar": "missed, with an error in a change of 0.63 eV, where 0.5 was allowed and predicting no change gives 1.03", "least_change_taken_as_resolved": "0.65 eV"}}, "failed": {"barrier for electrons": "an error in a change of 1.63 eV, against a bar of 0.50 and 1.60 for predicting no change"}}, "known_limit": "Against 12 measured cases on GaN and SiC, ten of this method's conduction edges were within about 0.8 eV, as often high as low. MgO's was about 3 eV too low, and that of an oxide of Al and Ti 1.5 eV too high. So a change in the barrier for electrons between insulators was no better than predicting none.", "caveats": ["By our own rule, a cell is partly crystallised if its cations' strongest Bragg peak is over half a perfect crystal's. Glassy ones have 0.15 to 0.4 of it, and some lie between.", "The hybrid's gaps of these glasses can miss those of real films by about 2 eV either way. Silica's is 9.9 eV against a measured 8.9 (Afanas'ev and Stesmans, 2000), and MgO's barriers on GaN are 2.3 eV for holes and 0.1 for electrons, against a measured 1.2 and 2.8 (Supardan and colleagues, 2019)."], "quench_ps": 14.1, "partly_crystallised": false, "density_g_cm3": 7.783, "optical_permittivity_zz": 3.839, "gap_ev": {"r2scan": 4.606, "hse06": 5.698, "dielectric_dependent_pbe0": 6.56, "dielectric_dependent_pbe0_with_vibrations": 5.802}, "cations": {"Be": {"anions_around": 3.667, "median_bond_angstrom": 1.617}, "Hf": {"anions_around": 6.357, "median_bond_angstrom": 2.104}}, "largest_force_left_ev_angstrom": 0.041, "structure_from_learned_potential": {"lattice_angstrom": [[10.988, 0.0, 0.0], [0.0, 10.988, 0.0], [0.0, 0.0, 10.988]], "sites_fractional": [["Be", 0.965, 0.611, 0.1796], ["O", 0.6472, 0.1648, 0.2908], ["O", 0.5184, 0.6482, 0.8995], ["Be", 0.5085, 0.9081, 0.32], ["Hf", 0.2707, 0.8285, 0.4402], ["O", 0.9498, 0.5004, 0.8888], ["O", 0.4012, 0.1817, 0.1761], ["Hf", 0.5173, 0.2956, 0.0833], ["O", 0.1824, 0.7128, 0.3131], ["O", 0.8999, 0.7285, 0.9165], ["O", 0.032, 0.6352, 0.7074], ["O", 0.1821, 0.2655, 0.9399], ["O", 0.8492, 0.5444, 0.1417], ["O", 0.4592, 0.0546, 0.7553], ["Hf", 0.8351, 0.1249, 0.6976], ["Be", 0.2197, 0.1261, 0.6462], ["Hf", 0.1818, 0.5143, 0.3311], ["O", 0.0964, 0.7977, 0.5005], ["Be", 0.2644, 0.2435, 0.2224], ["Hf", 0.2571, 0.727, 0.1379], ["O", 0.6168, 0.8903, 0.8755], ["Be", 0.3056, 0.4482, 0.1272], ["Hf", 0.3152, 0.1797, 0.8647], ["Hf", 0.808, 0.4408, 0.003], ["O", 0.8216, 0.1709, 0.5273], ["O", 0.5794, 0.6634, 0.1769], ["O", 0.3018, 0.2392, 0.373], ["Hf", 0.8883, 0.4835, 0.4262], ["O", 0.8605, 0.8142, 0.4935], ["O", 0.4917, 0.3767, 0.5231], ["O", 0.4074, 0.807, 0.5539], ["O", 0.2153, 0.3748, 0.2027], ["Hf", 0.3597, 0.5481, 0.8715], ["Hf", 0.34, 0.9973, 0.1652], ["O", 0.3907, 0.8017, 0.2908], ["Hf", 0.8244, 0.1756, 0.3535], ["O", 0.7869, 0.9868, 0.331], ["O", 0.903, 0.2861, 0.9816], ["O", 0.1231, 0.1964, 0.565], ["Hf", 0.5052, 0.2794, 0.6811], ["Be", 0.8715, 0.8842, 0.3706], ["O", 0.9789, 0.8554, 0.2828], ["Be", 0.5907, 0.5672, 0.7868], ["Hf", 0.8016, 0.8719, 0.8731], ["Hf", 0.6817, 0.7586, 0.5294], ["Hf", 0.7012, 0.0148, 0.1697], ["O", 0.1896, 0.0707, 0.7768], ["Hf", 0.4716, 0.9828, 0.5827], ["O", 0.4924, 0.4583, 0.7538], ["O", 0.8484, 0.4768, 0.5997], ["Hf", 0.6414, 0.5131, 0.2692], ["Hf", 0.1783, 0.1166, 0.412], ["Be", 0.0966, 0.3343, 0.5598], ["O", 0.1022, 0.8241, 0.8162], ["Hf", 0.6016, 0.0826, 0.874], ["O", 0.0096, 0.0389, 0.9941], ["O", 0.5176, 0.5938, 0.3926], ["O", 0.0038, 0.1143, 0.346], ["O", 0.3158, 0.5681, 0.1931], ["O", 0.3172, 0.0381, 0.9826], ["O", 0.9567, 0.2297, 0.7527], ["O", 0.7155, 0.5133, 0.8515], ["O", 0.1059, 0.4049, 0.6777], ["O", 0.5343, 0.1578, 0.5442], ["O", 0.8677, 0.1078, 0.1459], ["O", 0.327, 0.2412, 0.6906], ["O", 0.1721, 0.501, 0.8633], ["O", 0.6696, 0.1983, 0.746], ["O", 0.5156, 0.3721, 0.2643], ["O", 0.0747, 0.6477, 0.0971], ["Hf", 0.0346, 0.0119, 0.1885], ["O", 0.7509, 0.5994, 0.3947], ["O", 0.1831, 0.1273, 0.1927], ["Hf", 0.1518, 0.9635, 0.9167], ["Hf", 0.8502, 0.5749, 0.7445], ["O", 0.4488, 0.0203, 0.3854], ["O", 0.6364, 0.9157, 0.6057], ["O", 0.3944, 0.8309, 0.0611], ["O", 0.6529, 0.4152, 0.0902], ["O", 0.4883, 0.2415, 0.8951], ["O", 0.9087, 0.955, 0.7245], ["O", 0.7952, 0.3625, 0.3321], ["O", 0.8061, 0.7467, 0.7038], ["O", 0.063, 0.4015, 0.4357], ["O", 0.3867, 0.4192, 0.0156], ["O", 0.2591, 0.6836, 0.9545], ["Be", 0.5135, 0.7131, 0.3112], ["Hf", 0.9847, 0.807, 0.6431], ["O", 0.9978, 0.6032, 0.3236], ["O", 0.2668, 0.017, 0.5502], ["O", 0.7937, 0.0623, 0.8954], ["O", 0.6006, 0.8147, 0.3747], ["Hf", 0.489, 0.2196, 0.3769], ["O", 0.6218, 0.1401, 0.048], ["Hf", 0.0748, 0.658, 0.9104], ["Be", 0.1657, 0.5288, 0.7079], ["Hf", 0.5606, 0.7776, 0.03], ["Be", 0.0489, 0.7488, 0.3539], ["O", 0.3027, 0.5793, 0.6969], ["O", 0.7375, 0.8668, 0.0624], ["O", 0.2144, 0.9571, 0.3206], ["O", 0.5308, 0.9521, 0.1805], ["Be", 0.8928, 0.1382, 0.0004], ["O", 0.2848, 0.5458, 0.4653], ["O", 0.601, 0.6295, 0.6443], ["Hf", 0.4426, 0.549, 0.5611], ["Hf", 0.0517, 0.3442, 0.8508], ["O", 0.1697, 0.8979, 0.0998]]}, "structure_after_r2scan": {"lattice_angstrom": [[11.143, 0.259, -0.133], [0.259, 10.995, -0.078], [-0.133, -0.078, 10.794]], "sites_fractional": [["Be", 0.9693, 0.6164, 0.182], ["O", 0.6438, 0.1683, 0.2876], ["O", 0.5167, 0.6475, 0.9008], ["Be", 0.5072, 0.9098, 0.3146], ["Hf", 0.2653, 0.8362, 0.4452], ["O", 0.9523, 0.4966, 0.8952], ["O", 0.4007, 0.187, 0.1693], ["Hf", 0.5234, 0.2943, 0.086], ["O", 0.1834, 0.7169, 0.3174], ["O", 0.9021, 0.7251, 0.9154], ["O", 0.0316, 0.63, 0.7099], ["O", 0.1861, 0.2627, 0.9422], ["O", 0.862, 0.5407, 0.1476], ["O", 0.4587, 0.0496, 0.7541], ["Hf", 0.8355, 0.1255, 0.7012], ["Be", 0.2212, 0.1268, 0.6427], ["Hf", 0.1825, 0.5176, 0.3282], ["O", 0.0971, 0.8052, 0.5073], ["Be", 0.265, 0.2482, 0.2147], ["Hf", 0.2613, 0.7296, 0.1424], ["O", 0.616, 0.8891, 0.8764], ["Be", 0.3082, 0.45, 0.126], ["Hf", 0.3178, 0.1739, 0.8652], ["Hf", 0.8113, 0.4396, 0.0084], ["O", 0.8191, 0.1702, 0.5281], ["O", 0.5769, 0.6637, 0.1799], ["O", 0.3, 0.2489, 0.3703], ["Hf", 0.8914, 0.4891, 0.4175], ["O", 0.8605, 0.8051, 0.4905], ["O", 0.4904, 0.3757, 0.5207], ["O", 0.406, 0.8065, 0.5558], ["O", 0.2145, 0.3805, 0.1929], ["Hf", 0.3624, 0.5484, 0.8737], ["Hf", 0.3408, 0.9982, 0.168], ["O", 0.3865, 0.8075, 0.2904], ["Hf", 0.8211, 0.1776, 0.352], ["O", 0.7838, 0.9873, 0.3378], ["O", 0.9007, 0.2815, 0.9866], ["O", 0.1222, 0.1987, 0.5617], ["Hf", 0.4999, 0.2775, 0.6799], ["Be", 0.8712, 0.8825, 0.3719], ["O", 0.979, 0.8606, 0.2837], ["Be", 0.5922, 0.5671, 0.7889], ["Hf", 0.7983, 0.8671, 0.8712], ["Hf", 0.6847, 0.7507, 0.5304], ["Hf", 0.7027, 0.0081, 0.1707], ["O", 0.1927, 0.069, 0.772], ["Hf", 0.4742, 0.9793, 0.5811], ["O", 0.4963, 0.4587, 0.7525], ["O", 0.8563, 0.4828, 0.5936], ["Hf", 0.6356, 0.511, 0.2725], ["Hf", 0.1804, 0.127, 0.4041], ["Be", 0.0961, 0.3367, 0.5562], ["O", 0.0988, 0.8221, 0.8191], ["Hf", 0.6032, 0.0806, 0.8703], ["O", 0.0122, 0.0445, 0.9931], ["O", 0.5159, 0.5969, 0.3969], ["O", 0.0029, 0.123, 0.3422], ["O", 0.3183, 0.5679, 0.1971], ["O", 0.3165, 0.0333, 0.982], ["O", 0.9562, 0.2285, 0.7543], ["O", 0.7197, 0.5151, 0.8529], ["O", 0.1052, 0.4021, 0.6793], ["O", 0.5266, 0.152, 0.5406], ["O", 0.8622, 0.0997, 0.1465], ["O", 0.3255, 0.2397, 0.6895], ["O", 0.176, 0.4976, 0.867], ["O", 0.6661, 0.1959, 0.7434], ["O", 0.512, 0.3762, 0.2638], ["O", 0.0779, 0.6486, 0.1029], ["Hf", 0.0377, 0.0118, 0.1895], ["O", 0.747, 0.6035, 0.3936], ["O", 0.1862, 0.1317, 0.1931], ["Hf", 0.1521, 0.965, 0.913], ["Hf", 0.8521, 0.5737, 0.7478], ["O", 0.4384, 0.0265, 0.3659], ["O", 0.6377, 0.9125, 0.6097], ["O", 0.3922, 0.8275, 0.0603], ["O", 0.6577, 0.4121, 0.0934], ["O", 0.4862, 0.239, 0.8932], ["O", 0.9049, 0.9518, 0.7223], ["O", 0.7929, 0.3655, 0.3324], ["O", 0.804, 0.7447, 0.7032], ["O", 0.0655, 0.4047, 0.4303], ["O", 0.3913, 0.4204, 0.016], ["O", 0.2586, 0.6825, 0.9572], ["Be", 0.5099, 0.7155, 0.3147], ["Hf", 0.9836, 0.8015, 0.6449], ["O", 0.9998, 0.6137, 0.3292], ["O", 0.2716, 0.0207, 0.5434], ["O", 0.7923, 0.0574, 0.8955], ["O", 0.5935, 0.8173, 0.38], ["Hf", 0.4835, 0.2234, 0.3729], ["O", 0.6215, 0.1342, 0.0477], ["Hf", 0.0775, 0.6552, 0.9143], ["Be", 0.165, 0.5238, 0.7128], ["Hf", 0.5596, 0.7799, 0.0317], ["Be", 0.0508, 0.7536, 0.3569], ["O", 0.2982, 0.5755, 0.6978], ["O", 0.7405, 0.8581, 0.0643], ["O", 0.2026, 0.9597, 0.319], ["O", 0.5354, 0.9433, 0.1733], ["Be", 0.8912, 0.1363, 0.0033], ["O", 0.2875, 0.5415, 0.4641], ["O", 0.6028, 0.6283, 0.6471], ["Hf", 0.442, 0.5503, 0.5644], ["Hf", 0.0544, 0.342, 0.8505], ["O", 0.1713, 0.8998, 0.0976]]}, "run_times": ["r²SCAN and HSE06 on the channel's crystal in our DFT code (8 atoms): 8 s on 16 vCPUs (Intel Xeon).", "melt, quench and vibrations of the glass with PET-MAD, 6 runs (108 atoms): 2,581 to 4,138 s each on 4 vCPUs (AMD EPYC).", "r²SCAN relaxation of the glass in our DFT code, 6 runs (108 atoms): 266 to 972 s each on 16 vCPUs (Intel Xeon).", "levels of the glass in our DFT code, once with HSE06 and twice with dielectric-dependent PBE0, 6 runs (108 atoms): 531 to 911 s each on 16 vCPUs (Intel Xeon).", "melt and quench of the insulator on the channel with PET-MAD, 10 runs (280 atoms): 1,259 to 2,090 s each on 16 vCPUs (AMD EPYC).", "r²SCAN relaxation of the stack in our DFT code, 10 runs (376 atoms): 280 to 562 s each on 16 vCPUs (Intel Xeon)."]}